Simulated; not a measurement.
{"formula": "MgNi4Ag", "space_group": "F-43m", "property": "plasma frequency and Fermi velocity", "method": {"name": "r²SCAN", "program": "Our DFT code and BoltzTraP2 26.3.1", "known_error": "In our tests on 28 metals, its plasma frequencies missed the measured ones by 13% in the median and were mostly too high, most of all in the magnets Fe and FeSn, at 1.7 and 2.6 times the measured."}, "notes": ["BoltzTraP2 interpolated the bands from 220 irreducible k-points. The sums over the Fermi surface are at 300 K, without spin–orbit coupling. The plasma frequency is Drude's, unscreened. All electrons are taken to have one mean free path λ, which isn't calculated. Correlations that make electrons heavier are left out.", "These are the figures of the magnetic order that is given, and can change much with that order."], "caution": "The crystal's structure or ground state is in some doubt; see the notes after the results.", "structure": {"cell": {"a": 6.733}, "sites": [["Mg", "4a", 0, 0, 0], ["Ni", "16e", 0.6251, 0.6251, 0.6251], ["Ag", "4c", 0.25, 0.25, 0.25]], "relaxed_in": "r²SCAN", "starting_structure": "a calculated one from the Alexandria database"}, "values": {"plasma_frequency_eV": 4.46, "rms_fermi_velocity_1e5_m_per_s": 4.11, "resistivity_times_mean_free_path_1e-16_ohm_m2": 11.0, "spin_polarisation_of_current_percent": 13}, "ground_state": {"method": "r²SCAN", "program": "our DFT code", "energy_above_hull_meV_per_atom": 77, "magnetic_order": "ferromagnetic"}, "repeats": [{"of": "a sum over the Fermi surface", "report": ["Fermi surface at 300 K, on the structure that our DFT code relaxed, by BoltzTraP2 on VASP's bands in r²SCAN without spin–orbit coupling.", "The plasma frequency is 4.43 eV in all directions. The root-mean-square velocity is 4.06 × 10⁵ m/s.", "With one mean free path for all electrons, the resistivity times that path is 11.0 × 10⁻¹⁶ Ω m² in all directions.", "The mean plasma frequency is 3.29 eV for the majority spin and 2.96 eV for the minority spin, which add in squares. In this sum the two have 0.19 and 0.39 states per eV and atom, with root-mean-square velocities of 5.27 and 3.31 × 10⁵ m/s. With one relaxation time, the current's spin polarisation is 11%, in favour of the majority spin.", "Each run chooses its own uniform k-mesh, which here has 6,859 points, so part of any difference from another run may be the mesh's."], "run_times": {"this_calculation": ["BoltzTraP2, band interpolation and Boltzmann transport, 3 runs (6 atoms, 14 bands): from 21 s (220 irreducible k-points) to 24 s (104 irreducible k-points) on 4 vCPUs (AMD EPYC), summing to 69 s."]}}], "notes_on_the_results": {"notes": ["The mean plasma frequency is 3.35 eV for the majority spin and 2.94 eV for the minority spin, which add in squares. In these sums the two spins have 0.19 and 0.39 states per eV and atom, with root-mean-square velocities of 5.40 and 3.30 × 10⁵ m/s. With one relaxation time, the current's spin polarisation is 13%, in favour of the majority spin.", "The remaining notes are on the crystal's structure and ground state.", "DFT often gives a metal weak moments that the real one lacks, so this one's may not be real."]}, "run_times": {"this_property": ["Our DFT code, r²SCAN single point with band energies, 2 runs (6 atoms, 11×11×11 k-mesh, spin-polarised): 23 s (bands at 45 k-points) and 30 s (bands at 104 k-points) on 4 vCPUs (AMD EPYC).", "Our DFT code, r²SCAN single point with band energies, 3 runs (6 atoms, 11×11×11 k-mesh, spin-polarised): from 16 s to 19 s (both of those: bands at 320 k-points) on 16 vCPUs (AMD EPYC), summing to 51 s.", "BoltzTraP2, band interpolation and Boltzmann transport, 3 runs (6 atoms, 17 bands): from 14 s (45 irreducible k-points) to 24 s (220 irreducible k-points) on 4 vCPUs (AMD EPYC), summing to 53 s.", "Together these used 21 vCPU-minutes."]}}